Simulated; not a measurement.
{"formula": "Ag2V2O7", "space_group": "C2/m", "property": "refractive index and optical absorption", "method": {"name": "r²SCAN by independent particles, moved to HSE06's gap, without excitons, local fields, phonons or spin–orbit coupling", "program": "dft", "known_error": "We have no test on magnets, and in our tests on 54 other crystals with direct gaps over 1.2 eV, it missed the refractive index measured below the gap by 3% on average."}, "notes": ["The onsets share the error of HSE06's gap. We have no test on such magnets, and in our tests on 44 magnetic insulators of 3d metals HSE06 missed the measured gap by 0.7 eV on average.", "Coordinates of k are in the reciprocal axes of the conventional cell.", "The remaining notes are on the crystal's structure and ground state.", "r²SCAN can choose the wrong magnetic order, or give one to a crystal that really has none."], "caution": "Some of these results are doubtful; see the notes after them.", "values": {"refractive_index_at_long_wavelengths": 2.94, "electronic_permittivity": 8.64, "refractive_index_at_589_nm": 2.04, "refractive_index_at_589_nm_by_polarisation": {"at 34° from a": 2.49, "along b": 1.59, "at 27° from c": 2.04}, "birefringence_at_long_wavelengths": 0.35, "birefringence_at_589_nm": 0.903, "abbe_number": null, "onset_of_direct_absorption_at_1_per_μm_eV": 1.55, "onset_above_band_gap_eV": 0.2, "onset_of_direct_absorption_at_10_per_μm_eV": 1.55, "direct_absorption_at_589_nm_per_μm": 37, "efficiency_of_an_ideal_solar_cell_0.5_μm_thick_by_direct_absorption_percent": 26.4}, "structure": {"cell": {"a": 6.946, "b": 8.706, "c": 5.022, "beta": 96.55}, "sites": [["Ag", "4g", 0, 0.3104, 0], ["V", "4i", 0.2383, 0, 0.4144], ["O", "2c", 0, 0, 0.5], ["O", "4i", 0.3824, 0, 0.7078], ["O", "8j", 0.2338, 0.3353, 0.766]], "relaxed_in": "r²SCAN", "starting_structure": "a calculated one from the Alexandria database"}, "ground_state": {"method": "r²SCAN", "program": "dft", "energy_above_hull_meV_per_atom": 89, "magnetic_order": "antiferromagnetic"}, "notes_on_the_results": {"notes": ["Every transition is moved up by 1.17 eV, which makes the least direct gap 1.55 eV, as in HSE06. The band gap in HSE06 is 1.36 eV, and without phonons nothing is absorbed between the two.", "The transition across r²SCAN's least direct gap, at a point near k = (0.17, 0, 0.46), is weak: its Kane energy 2|p|²/m is 0.15 eV, as a mean over polarisations. No transition at that point up to 3.0 eV higher has a mean Kane energy of 1 eV. But absorption is strong just above that gap, so the transition across the least direct gap doesn't describe the edge.", "Up to 9 eV, the mean ε₂, smoothed by 0.1 eV, has peaks of 17 at 1.7 eV, 5.8 at 4.9 eV and 5.5 at 6.1 eV.", "Light of 589 nm lies above the direct gap, so the index there is the real part of a complex one, which we haven't tested and which can change fast with the wavelength. The mean index rises by 0.0233 from 656 to 486 nm, for an Abbe number of 43.2, which doesn't count, since the crystal absorbs at or near those wavelengths.", "Sunlight (AM1.5G) offers 34.5 mA/cm² above the band gap of 1.36 eV, of which a film 500 nm thick on a mirror, with no reflection at its front, absorbs 27.2 by direct transitions. With only the radiative loss of a perfect absorber with that gap, a film's efficiency would be 26.4%. That is as uncertain as the absorption near the edge.", "The shift exceeds the gap that it corrects, so the strength of the absorption near the edge is uncertain. Where that absorption is strong, the index is uncertain too, even at long wavelengths. In a magnet one shift for all transitions is crude, and those within an ion's own shell, which colour many such crystals, are missing.", "The remaining notes are on the crystal's structure and ground state.", "Another structure of this formula, one built by analogy with a form of Cu₂V₂O₇, in space group C2/c, lies 36 meV per atom below the crystal.", "Without a U, the gap in r²SCAN of a compound with moments on an open d shell can be several times too narrow."]}, "run_times": {"this_property": ["HSE06 single point with band energies (11 atoms, 48 k-points, bands at 9 k-points, spin-polarised): 38 s on 16 vCPUs (AMD EPYC).", "r²SCAN single point with independent-particle optics (11 atoms, 288 k-points, 97 bands, k·p interpolation between the k-points, spin-polarised): 57 s on 16 vCPUs (AMD EPYC).", "r²SCAN single point with independent-particle optics (11 atoms, 288 k-points, 1 k-point for the optics, 24 empty bands, spin-polarised): 40 s on 16 vCPUs (AMD EPYC).", "Together these used 36 vCPU-minutes."]}}